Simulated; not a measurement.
{"formula": "TiCoCuZn", "space_group": "F-43m", "property": "orbital make-up of the electronic states", "method": {"name": "r²SCAN, with Löwdin's projections of the states", "program": "our DFT code", "known_error": "In our tests on 61 crystals, our DFT code and VASP agreed within 0.05 eV on a centre and 1 point on a share nine times in ten, but another choice of orbitals often changes a share by 10 to 60% of itself, and typically moves a centre by 0.1 eV, or by 0.3 for an early metal's d and 0.7 for a metal's p."}, "notes": ["Our DFT code projects the states on free atoms' orbitals, made orthogonal by Löwdin's method, and our own script averages over energy, so counts and shares are approximate.", "A shell's centre is the mean energy of the middle 80% of its filled states, over all its element's atoms, and its marks are the means around their 10% and 90% points. Its count includes its share of the bonds, so a formally empty shell has one too.", "In our tests against measurement (in arXiv:1505.05245 and arXiv:2007.11150), r²SCAN put the d states of Zn and Cd 1.6 to 3.2 eV too high.", "Energies are from the Fermi level, and states are counted down to −12 eV, or −17 for Ti 3d and Zn 3d. A shell may have gaps between its marks, so its centre is a mean and needn't be a level. Weight in a distant band can pull a mark far out, and the centre too.", "Densities of states are of both spins, and are converged to about 5%, except beside narrow peaks and in dips. Those at the Fermi level are averaged over about 0.1 eV, so beside a steep edge they take in its tail.", "The rest of the states lies in shells that aren't named, such as most elements' outer s, or in no orbital, as between the atoms. Most metals' empty p shells aren't projected on, so their neighbours' counts and shares take in part of that weight.", "The remaining notes are on the crystal's structure and ground state.", "r²SCAN puts the magnetic metals Cr, Fe and Co too low in energy beside many of their compounds, so one that has been made can seem unstable, most of all where that element is among its competing phases.", "r²SCAN can give a metal moments that are too large, or that the real one lacks, and can choose the wrong order."], "structure": {"cell": {"a": 5.904}, "sites": [["Ti", "4a", 0, 0, 0], ["Co", "4c", 0.25, 0.25, 0.25], ["Cu", "4d", 0.75, 0.75, 0.75], ["Zn", "4b", 0.5, 0.5, 0.5]], "relaxed_in": "r²SCAN", "starting_structure": "a calculated one from the Open Quantum Materials Database"}, "values": {"filled_shells": {"Ti 3d": {"electrons_per_atom": 3.2, "centre_eV": -2.03, "lower_mark_eV": -5.0, "upper_mark_eV": -0.3}, "Co 3d": {"electrons_per_atom": 7.8, "centre_eV": -2.42, "lower_mark_eV": -4.1, "upper_mark_eV": -1.3}, "Cu 3d": {"electrons_per_atom": 9.7, "centre_eV": -3.69, "lower_mark_eV": -4.5, "upper_mark_eV": -2.7}, "Zn 3d": {"electrons_per_atom": 9.9, "centre_eV": -7.31, "lower_mark_eV": -7.5, "upper_mark_eV": -6.9}}, "states_at_the_fermi_level_per_eV_per_atom": 0.48, "mean_states_per_eV_per_atom_in_ranges_from_the_fermi_level": {"−1.5 to 0 eV": 0.67, "−0.3 to 0 eV": 0.51, "0 to 0.3 eV": 0.46, "0 to 1.5 eV": 0.56}, "shares_at_the_fermi_level_percent": {"Ti 3d": 55, "Co 3d": 15, "Cu 3d": 8, "Zn 3d": 1, "the rest": 21}, "states_at_the_fermi_level_per_eV_per_atom_of_its_element": {"Ti 3d": 1.06, "Co 3d": 0.29, "Cu 3d": 0.16, "Zn 3d": 0.015}}, "ground_state": {"method": "r²SCAN", "program": "our DFT code", "energy_above_hull_meV_per_atom": 49, "magnetic_order": "antiferromagnetic"}, "notes_on_the_results": {"notes": ["Within 1.5 eV of the Fermi level the density of states, per eV and atom and averaged over about 0.1 eV, is highest (1.23) at −1.45 eV. Within 1.5 eV of the Fermi level it is lowest (0.42) at +1.20 eV."]}, "run_times": {"this_property": ["Our DFT code, r²SCAN single point with density of states (8 atoms, 486 k-points, 2,816-point k-mesh for the density of states, spin-polarised): 1.7 min on 16 vCPUs (Intel Xeon)."]}}